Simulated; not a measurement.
{"formula": "CrO2", "space_group": "P4_2/mnm", "property": "relaxed structure and ground state", "method": {"name": "BEEF-vdW", "program": "VASP 6.6.1", "in_general": "The crystal is relaxed with density functional theory in VASP, a plane-wave PAW code, using BEEF-vdW, a nonlocal van der Waals functional that was trained on molecules, solids and surfaces, with spin. DFT starts from a learned potential's guess (PET-MAD or PET-OMat) where that lies near the starting structure, and from the starting structure too where the guess goes far. A few collinear magnetic orders are tried wherever a moment survives, and the relaxation keeps the starting symmetry unless such an order lowers it. All this is at 0 K, for perfectly ordered crystals, without zero-point energy, spin–orbit coupling or a Hubbard U. VASP gives the energies, forces and stresses, and our own optimiser moves the atoms and the cell, with the stress corrected for the finite cutoff.", "caveats": ["The ground state's runs didn't search the filling of the open d or f shell, so a state of lower energy, perhaps with a gap, may have been missed."]}, "structure": {"cell": {"a": 4.462, "c": 2.941}, "sites": [["Cr", "2a", 0, 0, 0], ["O", "4f", 0.3036, 0.3036, 0]], "relaxed_in": "BEEF-vdW", "starting_structure": "a measured one from the Crystallography Open Database", "before_relaxation": {"space_group": "P4_2/mnm", "cell": {"a": 4.421, "c": 2.917}, "sites": [["Cr", "2a", 0, 0, 0], ["O", "4f", 0.301, 0.301, 0]]}}, "values": {"volume_Å3_per_atom": 9.76, "density_g_per_cm3": 4.76, "formation_energy_eV_per_atom": -1.91, "band_gap_eV": 0.0, "magnetic_order": "ferromagnetic", "net_spin_moment_μB_per_formula_unit": 2.0, "largest_atomic_spin_moment_μB": 1.82}, "measured": ["Measured at an unlisted temperature: a = 4.421 Å and c = 2.917 Å (Baur and Khan, Acta Crystallographica B, 1971; COD 9007540). The relaxed volume is 2.7% larger. In the measured cell, the relaxed fractional coordinates put every atom within 0.02 Å of its measured place."], "notes_on_the_results": {"notes": ["Relaxed CrO₂: space group P4_2/mnm, 6 atoms in the primitive cell, 9.76 Å³ per atom, 4.76 g/cm³", "Neighbours: Cr has 6 O at 1.92 Å [CrO₆ octahedron, angles 80 to 100°]. O has 3 Cr at 1.92 Å. The shortest Cr–Cr distance is 2.94 Å.", "Formation energy: −1.910 eV per atom, from antiferromagnetic bcc Cr (space group Im-3m) and O₂ molecules.", "Magnetism: ferromagnetic, with a net moment of 2.00 μB per formula unit (μ₀M = 0.796 T). The moments within atomic spheres, whose radii are about 0.4 of each atom's shortest bond and so grow with it, are Cr 1.82, O −0.10 μB.", "This is the lowest state found from 16 collinear starts. On the structure relaxed from parallel spins, rougher runs with fewer k-points give the states these energies in meV per Cr, by the share of Cr–Cr pairs that are opposed: parallel, 0; none at 2.94 Å, 1/4 at 3.48 Å and half at 4.46 Å, +40; none at 2.94 Å, half at 3.48 Å and half at 4.46 Å, +69; half at 2.94 Å, 1/4 at 3.48 Å and none at 4.46 Å, +69; all at 2.94 Å, half at 3.48 Å and half at 4.46 Å, +155. With each relaxed and with the full k-points, the best other state lies 38 meV per Cr higher. The best other state turns over less often than the simplest orders do, as with two layers up and two down, or unevenly, as with one spin in four. The lowest of those simplest orders lies at +120 meV per Cr with the full k-points. The list leaves out further states, from +130 up.", "Band gap (BEEF-vdW): none, so it is a metal. Its electrons could fill whole bands, but these overlap the next by at least 0.98 eV. The density of states at the Fermi level, averaged over about 0.1 eV, is 0.18 per eV per atom. Its spin polarisation is 100%, in favour of the majority spin. It is a half-metal: the minority spin has a gap of 1.86 eV, with the Fermi level 0.89 eV above the gap's lower edge."]}, "run_times": {"this_calculation": ["VASP, BEEF-vdW single point, 21 runs: from 16 s (6 atoms, 216 k-points, light settings) to 5.0 min (12 atoms, 420 k-points, spin-polarised) on 16 vCPUs, summing to 28 min.", "VASP, BEEF-vdW single point, 4 runs (24 atoms, spin-polarised): from 98 s (64 k-points, light settings) to 9.4 min (200 k-points) on 32 vCPUs, summing to 17 min.", "The learned potential PET-OMat, finite-difference Hessian to precondition DFT's relaxation, 5 runs: from 9 s (6 atoms) to 14 s (24 atoms) on 4 vCPUs (AMD EPYC), summing to 59 s.", "VASP, BEEF-vdW relaxation, 4 runs (spin-polarised): from 2.4 min (6 atoms, 300 k-points, 4 steps) to 18 min (12 atoms, 192 k-points, 5 steps) on 16 vCPUs, summing to 43 min.", "VASP, BEEF-vdW relaxation (24 atoms, 80 k-points, spin-polarised, 4 steps): 19 min on 32 vCPUs (AMD EPYC).", "VASP, BEEF-vdW single point with band energies (6 atoms, 784 k-points, bands at 202 k-points, spin-polarised): 2.0 min on 16 vCPUs (AMD EPYC).", "Together these used 39 vCPU-hours."]}}